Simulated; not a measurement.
{"formula": "In3SbS6", "space_group": "P2_1/m", "property": "effective masses", "method": {"name": "r²SCAN+rVV10 without spin–orbit coupling or phonons, as the bare bands' conductivity masses, averaged over each edge's carriers at 300 K", "program": "The DFT code and BoltzTraP2 26.3.1", "known_error": "In our tests against HSE06 with spin–orbit coupling, r²SCAN's mean masses were 8% off for the electrons of 12 semiconductors and 13% off for the holes of nine, which were mostly too light."}, "notes": ["A carrier's mass is the harmonic mean over directions.", "The distance to the next band is the least at one k-point, among the states within 0.1 eV of the edge.", "Spin–orbit coupling on its heavy atoms can change the masses markedly.", "Coordinates of k are in the reciprocal axes of the conventional cell.", "The remaining notes are on the crystal's structure and ground state.", "The gap in r²SCAN+rVV10 is typically 20 to 30% too narrow, by our tests."], "values": {"electron_mass_mₑ": 0.54, "electron_masses_by_direction_mₑ": {"along b": 0.33, "at 2° from a": 0.53, "at 2° from the normal to the ab plane": 1.5}, "electron_density_of_states_mass_mₑ": 1.4, "effective_density_of_conduction_states_at_300_K_per_cm3": 4.1e+19, "conduction_bottom_at": "near k = (0.25, 0, −0.26)", "distance_to_the_next_conduction_band_eV": 0.0, "hole_mass_mₑ": 2.1, "hole_masses_by_direction_mₑ": {"at 21° from the normal to the bc plane": 1.7, "along b": 1.8, "at 21° from c": 3.5}, "hole_density_of_states_mass_mₑ": 3.4, "effective_density_of_valence_states_at_300_K_per_cm3": 1.6e+20, "valence_top_at": "Γ", "distance_to_the_next_valence_band_eV": 0.06}, "structure": {"cell": {"a": 10.661, "b": 3.86, "c": 12.474, "beta": 116.49}, "sites": [["In", "2e", 0.0292, 0.25, 0.1329], ["In", "2e", 0.2212, 0.25, 0.7125], ["In", "2e", 0.6216, 0.25, 0.4696], ["Sb", "2e", 0.4109, 0.25, 0.0915], ["S", "2e", 0.0138, 0.25, 0.7531], ["S", "2e", 0.3505, 0.25, 0.3913], ["S", "2e", 0.475, 0.25, 0.7447], ["S", "2e", 0.6463, 0.25, 0.0896], ["S", "2e", 0.8345, 0.25, 0.4341], ["S", "2e", 0.8371, 0.25, 0.9185]], "relaxed_in": "r²SCAN+rVV10", "starting_structure": "a calculated one from the Alexandria database"}, "ground_state": {"method": "r²SCAN+rVV10", "program": "dft", "energy_above_hull_meV_per_atom": 32, "magnetic_order": "none"}, "run_times": {"this_property": ["r²SCAN+rVV10 single point with band energies, 6 runs (20 atoms, 18 k-points): from 11 s (bands at 44 k-points) to 42 s (bands at 320 k-points) on 16 vCPUs (AMD EPYC), summing to 3.2 min.", "r²SCAN+rVV10 single point with band energies (20 atoms, 18 k-points, bands at 2 k-points): 8 s on 4 vCPUs (AMD EPYC).", "BoltzTraP2, band interpolation and Boltzmann transport (20 atoms, 7 bands, 804 irreducible k-points): 35 s on 4 vCPUs (AMD EPYC).", "Together these used 54 vCPU-minutes."]}}